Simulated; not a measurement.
{"formula": "Ti4SnO10", "space_group": "P-1", "property": "Seebeck coefficient against doping and temperature", "of": {"carriers": "holes"}, "method": {"name": "Boltzmann equation at a constant relaxation time, on r²SCAN's bands with spin–orbit coupling", "program": "The DFT code and BoltzTraP2 26.3.1", "known_error": "In our only tests with gaps over 1 eV in r²SCAN, on three oxides and TiCoSb, whose gaps reach 2.2 eV, it fell short of all 14 measured coefficients, typically by a third. Our checks add no k-points between the lines that a note describes, so a value can occasionally be off by several times what they show, above all where many bands cross near an edge, as in a supercell."}, "notes": ["Each mass is that of one parabolic band with as many holes and the same conductivity or Seebeck coefficient.", "The values without an axis are for grains of all orientations side by side. In so low a symmetry the axes are the conductivity's principal ones, which are found anew at each doping and temperature.", "While one sign of carrier conducts, the coefficient depends on how the relaxation time changes with energy, and not on its length. The second set of values has scattering in proportion to the density of states, which in doped crystals missed measurements by more, nearly always falling short, and sometimes had the wrong sign.", "The highest power factor is sought among the dopings of 10¹⁷ to 10²¹ per cm³ that give the coefficient the carriers' own sign, and leave the Fermi level within 0.5 eV of the gap.", "Doping only moves the Fermi level in the static crystal's bands, which is crude at 10²¹ per cm³. Phonon drag and polarons are left out, and whether the crystal can be so doped or so heated isn't calculated.", "The remaining notes are on the crystal's structure and ground state.", "The gap in r²SCAN is typically 20 to 30% too narrow, by our tests."], "structure": {"cell": {"a": 4.641, "b": 5.525, "c": 12.885, "alpha": 101.91, "beta": 90.05, "gamma": 90.03}, "sites": [["Ti", "1a", 0, 0, 0], ["Ti", "1e", 0.5, 0.5, 0], ["Ti", "2i", 0.0006, 0.5774, 0.4009], ["Ti", "2i", 0.4835, 0.9136, 0.5986], ["Ti", "2i", 0.4972, 0.2968, 0.1996], ["Sn", "2i", 0.0023, 0.7988, 0.2011], ["O", "2i", 0.1949, 0.3458, 0.4625], ["O", "2i", 0.1959, 0.1449, 0.6542], ["O", "2i", 0.2004, 0.5324, 0.265], ["O", "2i", 0.1998, 0.7443, 0.0555], ["O", "2i", 0.1988, 0.9362, 0.8642], ["O", "2i", 0.3018, 0.2481, 0.0624], ["O", "2i", 0.2985, 0.6488, 0.6614], ["O", "2i", 0.3084, 0.8442, 0.4604], ["O", "2i", 0.3179, 0.0449, 0.2625], ["O", "2i", 0.3171, 0.4443, 0.8607]], "relaxed_in": "r²SCAN", "starting_structure": "a calculated one from the Materials Project"}, "values": {"net_doping_per_cm3": [1e+18, 1e+19, 1e+20, 1e+21], "seebeck_coefficient_microvolt_per_K": {"300 K": [576, 378, 187, 58], "600 K": [663, 465, 270, 104], "900 K": [715, 516, 320, 139]}, "seebeck_coefficient_with_scattering_by_density_of_states_microvolt_per_K": {"300 K": [535, 338, 152, 34], "600 K": [618, 420, 226, 66], "900 K": [665, 467, 271, 92]}, "seebeck_coefficient_by_axis_microvolt_per_K": {"best conducting": {"300 K": [578, 381, 192, 55], "600 K": [665, 467, 272, 103], "900 K": [717, 518, 322, 141]}, "second": {"300 K": [575, 378, 188, 57], "600 K": [664, 466, 271, 103], "900 K": [714, 516, 319, 137]}, "third": {"300 K": [571, 373, 180, 67], "600 K": [657, 459, 265, 109], "900 K": [712, 514, 318, 140]}}, "conductivity_over_relaxation_time_1e18_per_ohm_m_s": {"300 K": [0.014, 0.14, 1.4, 13], "600 K": [0.013, 0.13, 1.3, 12], "900 K": [0.013, 0.13, 1.2, 12]}, "conductivity_over_relaxation_time_by_axis_1e18_per_ohm_m_s": {"best conducting": {"300 K": [0.017, 0.17, 1.6, 15], "600 K": [0.016, 0.16, 1.6, 15], "900 K": [0.015, 0.15, 1.5, 14]}, "second": {"300 K": [0.016, 0.16, 1.5, 14], "600 K": [0.015, 0.15, 1.5, 14], "900 K": [0.014, 0.14, 1.4, 13]}, "third": {"300 K": [0.01, 0.1, 1.0, 8.2], "600 K": [0.0093, 0.093, 0.91, 8.3], "900 K": [0.0086, 0.086, 0.85, 7.8]}}, "fermi_level_below_the_valence_band_top_eV": {"300 K": [-0.11, -0.05, 0.02, 0.18], "600 K": [-0.27, -0.15, -0.03, 0.17], "900 K": [-0.46, -0.28, -0.09, 0.14]}, "conductivity_mass_in_electron_masses": {"300 K": [2.0, 2.0, 2.0, 2.2], "600 K": [2.1, 2.1, 2.1, 2.3], "900 K": [2.2, 2.2, 2.3, 2.4]}, "seebeck_mass_in_electron_masses": {"300 K": [1.9, 1.9, 1.9, 2.0], "600 K": [1.9, 1.9, 1.9, 1.9], "900 K": [1.9, 1.9, 1.9, 1.8]}, "highest_power_factor_over_relaxation_time_1e10_W_per_m_K2_s": {"300 K": 5.1, "600 K": 14, "900 K": 23}, "doping_at_that_power_factor_per_cm3": {"300 K": 2e+20, "600 K": 6e+20, "900 K": 8e+20}, "seebeck_coefficient_at_that_power_factor_microvolt_per_K": {"300 K": 150, "600 K": 132, "900 K": 153}, "gap_of_these_bands_eV": 2.29}, "ground_state": {"method": "r²SCAN", "program": "dft", "energy_above_hull_meV_per_atom": 30, "magnetic_order": "none"}, "notes_on_the_results": {"notes": ["The bands have a gap of 2.29 eV, against a gap of 2.29 eV without spin–orbit coupling.", "The sums count the calculated bands' states within 1.2 eV of the band edges, with BoltzTraP2's limit on the Fermi function's argument (fd._FD_XMAX) set to 60. For the second set, our script finds the mean squared velocity at each energy in bins of 0.005 meV, on up to eight randomly shifted k-meshes.", "BoltzTraP2 interpolated the bands from 1,339 k-points that symmetry leaves distinct, and misses further points near the edges by about 1 meV. The crystal's lattice planes lie up to 12.6 Å apart, so each k-point near a band edge was put on a line of 16 across the zone, at right angles to those planes. As a check, the sums were repeated with lines of half as many, and with a Fourier series that is smoother from one line to the next, each time with other random shifts. That changes the given tables of Seebeck coefficients and conductivities by 4% or less, with a coefficient's size taken as at least 86 μV/K and at most 500."]}, "run_times": {"this_property": ["r²SCAN+SOC single point with band energies, 3 runs (30 atoms, 32 k-points): from 58 s (bands at 71 k-points) to 79 s (bands at 97 k-points) on 16 vCPUs (AMD EPYC), summing to 3.6 min.", "r²SCAN+SOC single point with band energies, 8 runs (30 atoms, 32 k-points): from 3.4 min (bands at 139 k-points) to 7.2 min (bands at 138 k-points) on 16 vCPUs (Intel Xeon), summing to 40 min.", "BoltzTraP2, band interpolation and Boltzmann transport, 3 runs (30 atoms, 28 bands): from 34 s (671 irreducible k-points) to 87 s (1,339 irreducible k-points) on 4 vCPUs (AMD EPYC), summing to 2.9 min.", "Together these used 12 vCPU-hours."]}}